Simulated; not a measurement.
{"formula": "KTlReBr6", "space_group": "P-31c", "property": "relaxed structure and formation energy", "method": {"name": "r²SCAN+rVV10", "program": "our DFT code"}, "notes": ["The values with spin–orbit coupling rest on a further run, with no atom moved and the spins started along c. All the others leave it out. In our tests on six compounds, our DFT code and VASP differed by 0.01 eV per atom on average in the coupling's effect on the formation energy.", "The hull is built from a list of measured and predicted phases of these elements, in the same method. Most of those were relaxed by a learned potential and then loosely by DFT, which in a few left the potential's cell as it was.", "In our tests the cohesive energies of 22 transition metals missed by 0.4 eV per atom on average, and a compound carries its elements' errors in proportion.", "Without spin–orbit coupling, which lowers free atoms of Tl, Pb, Bi and Po, the cohesive energy is too high.", "The formation energy is relative to bcc K, hcp Tl, hcp Re and solid Br₂.", "Our list of phases has no other structure of this formula, so none was compared.", "Without a U, the gap in r²SCAN+rVV10 of a compound with moments on an open d shell can be several times too narrow.", "With spin–orbit coupling a gap in r²SCAN+rVV10 is usually too narrow, so it needn't be nearer the real one than the gap without.", "The magnetic orders were compared without spin–orbit coupling, which is strong on Re, and can change which is lowest.", "r²SCAN+rVV10 can choose the wrong magnetic order, or give one to a crystal that really has none."], "values": {"formation_energy_eV_per_atom": -0.861, "energy_above_hull_meV_per_atom": 90, "cohesive_energy_eV_per_atom": 3.1, "band_gap_eV": 1.82, "gap_is_direct": false, "least_direct_gap_eV": 1.85, "density_g_per_cm3": 4.85, "volume_Å3_per_atom": 34.6, "magnetic_order": "antiferromagnetic", "kind_of_order_is_decided_in_this_method": true, "net_moment_μB_per_formula_unit": 0.0, "formation_energy_with_spin_orbit_eV_per_atom": -0.833, "band_gap_with_spin_orbit_eV": 1.49, "dimensions_of_bonding": 3, "is_polar": false, "nearest_neighbours_Å": {"Re–Br": 2.52, "K–Br": 3.25, "Tl–Br": 3.27}, "neighbours": {"K": "6 Br at 3.25 Å", "Tl": "6 Br at 3.27 Å [TlBr₆ octahedron, angles 80 to 100°]", "Re": "6 Br at 2.52 Å [ReBr₆ octahedron]", "Br": "1 Re at 2.52 Å, 1 K at 3.25 Å and 1 Tl at 3.27 Å"}, "lowest_mixture_of_other_formulas": [{"formula": "Tl2ReBr6", "space_group": "Fm-3m", "share_of_atoms": 0.5, "formation_energy_eV_per_atom": -0.724, "structure_is_from": "our own calculations"}, {"formula": "K2ReBr6", "space_group": "C2/m", "share_of_atoms": 0.5, "formation_energy_eV_per_atom": -1.178, "structure_is_from": "OQMD"}], "energy_above_that_mixture_meV_per_atom": 90}, "structure": {"cell": {"a": 7.769, "c": 11.914}, "sites": [["K", "2c", "1/3", "2/3", 0.25], ["Tl", "2b", 0, 0, 0], ["Re", "2d", "2/3", "1/3", 0.25], ["Br", "12i", 0.0694, 0.4028, 0.627]], "relaxed_in": "r²SCAN+rVV10", "before_relaxation": {"source": "a calculated one from the Alexandria database", "space_group": "P-31c", "cell": {"a": 7.892, "c": 12.496}, "sites": [["K", "2c", "1/3", "2/3", 0.25], ["Tl", "2b", 0, 0, 0], ["Re", "2d", "2/3", "1/3", 0.25], ["Br", "12i", 0.0715, 0.4058, 0.6314]]}}, "notes_on_the_results": {"notes": ["DFT reaches this structure both by itself and after a learned potential has taken the relaxation's first steps. No distortion of lower symmetry was looked for, except any that an order of spins or orbitals brings, so the crystal may be unstable against one.", "Through its 6 Br, Tl shares corners with 6 Re. Through its 6 Br, Re shares corners with 6 Tl. That count leaves out K.", "The band gap is indirect, from a point near k = (0.33, 0.33, 0.22) to L. The least direct gap lies at L. Here k is in the reciprocal axes of the conventional cell."], "on_the_method": {"known_error": "On compounds with a large volume per atom in our tests, it missed measured formation enthalpies by 0.06 eV per atom and volumes by 1.7% on average. Its competing phases and elements may have used any of our builds. Put on one zero, their energies agreed within 0.13 meV per atom in nine of ten, but about one magnetic run in fifty ended in another state."}}, "run_times": {"relaxation_and_ground_state": ["The learned potential PET-MAD, first guess at the structure, which DFT may not use (18 atoms): 11 s on 4 vCPUs (AMD EPYC).", "Our DFT code, r²SCAN+rVV10 single point, 5 runs (18 atoms): from 21 s (12 k-points, light settings) to 38 s (18 k-points, spin-polarised) on 4 vCPUs (Intel Xeon), summing to 2.3 min.", "Our DFT code, r²SCAN+rVV10 single point, 4 runs (spin-polarised, light settings): from 4 s (18 atoms, 32 k-points) to 45 s (36 atoms, 16 k-points) on 16 vCPUs, summing to 1.8 min.", "Our DFT code, r²SCAN+rVV10 relaxation, 4 runs (18 atoms, spin-polarised): from 14 s (12 k-points, 4 steps) to 44 s (81 k-points, 3 steps) on 16 vCPUs (Intel Xeon), summing to 1.7 min.", "Our DFT code, r²SCAN+rVV10 relaxation (18 atoms, 81 k-points, spin-polarised, 3 steps): 5.1 min on 16 vCPUs (Intel Xeon).", "Our DFT code, r²SCAN+rVV10 single point (18 atoms, 81 k-points, spin-polarised): 2.2 min on 16 vCPUs (Intel Xeon).", "Our DFT code, r²SCAN+rVV10 single point with band energies, 4 runs (18 atoms, spin-polarised): from 17 s (12 k-points, bands at 9 k-points) to 53 s (81 k-points, bands at 35 k-points) on 16 vCPUs (Intel Xeon), summing to 2.6 min.", "Our DFT code, r²SCAN+rVV10+SOC single point with band energies, 2 runs (18 atoms, 12 k-points): 33 s (bands at 9 k-points) and 45 s (with a search for the band edges over many further k-points) on 16 vCPUs (Intel Xeon).", "Together these used 4.1 vCPU-hours."]}}